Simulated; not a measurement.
{"formula": "CaFeO2Cl", "space_group": "C2/m", "property": "dielectric response", "method": {"name": "r²SCAN+U (U = 2.5 eV on Fe) finite displacements for the vibrations and the Born charges, by forces and Berry phases, and HSE06 perturbation theory for the electronic permittivity, at 0 K, in its magnetic order and averaged over that order's domains", "program": "dft", "known_error": "In our tests of this method on magnetic insulators in which HSE06 gave a value, most of them with a U, the electronic permittivity was typically 5% from the measured one (12 crystals, whose mean errors reached 10%), and the static one typically 7% (15, many measured at room temperature, whose mean errors reached 21%)."}, "notes": ["Perturbation theory here doesn't take r²SCAN with spin, so the electronic permittivity is HSE06's, on the same structure.", "The indices and the reflectance, at normal incidence, hold well below the gap and above the vibrations, and the polarisability is by Clausius and Mossotti's relation. A single permittivity is a mean over directions, and the single index and the reflectance follow from the mean electronic permittivity. The principal indices are listed lowest first, and the birefringence is their spread.", "Tensors have x along a and y in the plane of a and b, and a Born tensor is that of the atom at its site's listed position, with a row for each direction of the field. An element's sites are numbered in the structure's order.", "The listed frequencies are harmonic, at Γ and transverse, with each degenerate set given once. Stability away from Γ wasn't calculated.", "The remaining notes are on the crystal's structure and ground state.", "In our tests on oxides, the gap in r²SCAN with a U missed measured ones by 0.5 eV on average, and was about as often too wide as too narrow.", "r²SCAN+U can choose the wrong magnetic order, or give one to a crystal that really has none."], "values": {"static_permittivity": 9.51, "electronic_permittivity": 3.6, "ionic_permittivity": 5.91, "refractive_index": 1.9, "principal_refractive_indices": [1.78, 1.95, 1.955], "birefringence": 0.175, "reflectance_below_the_gap": 0.096, "electronic_polarisability_Å3_per_formula_unit": 9.01, "static_permittivity_tensor": [[10.7, 0, -0.13], [0, 10.4, 0], [-0.13, 0, 7.51]], "electronic_permittivity_tensor": [[3.8, 0, 0.04], [0, 3.82, 0], [0.04, 0, 3.17]], "born_charges_e": [{"site": "Ca", "mean": 2.44, "tensor": [[2.28, 0, -0.04], [0, 2.39, 0], [0.05, 0, 2.65]]}, {"site": "Fe", "mean": 3.16, "tensor": [[3.88, 0, 0.04], [0, 3.59, 0], [-0.02, 0, 2.0]]}, {"site": "O1", "mean": -2.28, "tensor": [[-2.36, 0, 0.35], [0, -3.24, 0], [0.26, 0, -1.24]]}, {"site": "O2", "mean": -2.07, "tensor": [[-2.46, 0, -0.3], [0, -1.76, 0], [-0.23, 0, -2.0]]}, {"site": "Cl", "mean": -1.25, "tensor": [[-1.34, 0, -0.04], [0, -0.99, 0], [-0.06, 0, -1.41]]}], "infrared_active_frequencies_cm-1": [107, 131, 164, 174, 197, 254, 332, 393, 425, 468, 494, 605], "permittivity_that_each_adds": [0.64, 0.19, 0.35, 1.11, 0.08, 0.7, 0.23, 1.21, 0.76, 0.25, 0.22, 0.18], "other_optical_frequencies_cm-1": [100, 105, 161, 176, 181, 192, 205, 235, 279, 362, 395, 403, 537, 570, 634], "highest_polar_longitudinal_frequency_cm-1": 671}, "structure": {"cell": {"a": 10.04, "b": 3.821, "c": 8.719, "beta": 103.37}, "sites": [["Ca", "4i", 0.1091, 0, 0.2932], ["Fe", "4i", 0.3632, 0, 1.0006], ["O", "4i", 0.1827, 0, 0.0536], ["O", "4i", 0.4754, 0, 0.8369], ["Cl", "4i", 0.1642, 0, 0.6256]], "relaxed_in": "r²SCAN+U (U = 2.5 eV on Fe)", "starting_structure": "a measured one from the Crystallography Open Database"}, "ground_state": {"method": "r²SCAN+U", "program": "dft", "energy_above_hull_meV_per_atom": 0, "magnetic_order": "antiferromagnetic"}, "notes_on_the_results": {"notes": ["Of the 5.91 that the ions add to the mean permittivity, 1.21 comes from the vibration at 393 cm⁻¹ (kinetic energy 77% O, 12% Fe and 10% Ca), 1.11 from that at 174 cm⁻¹ (62% Ca and 33% Cl) and 0.76 from that at 425 cm⁻¹ (71% O and 27% Fe). The lowest vibration that adds 0.1 or more is at 107 cm⁻¹ (76% Cl and 16% Fe), and adds 0.64. The polar vibrations' mean frequency, weighted by what each adds and taken over inverse squares, is 201 cm⁻¹.", "The lowest optical vibration's kinetic energy is 88% Cl, and the highest one's 89% O.", "The structure's symmetry forbids piezoelectricity.", "For comparison, the crystal was relaxed again and calculated wholly in PBEsol, with a U of 3.5 eV on Fe. Its volume there is 1.8% smaller. Its gap on the k-mesh is then 2.06 eV. That gives a mean electronic permittivity of 4.40 and a static one of 10.7, with the lowest vibration at 97 cm⁻¹. That relaxation, and any run in PBEsol with phonons or Berry phases, count in this record's times, but not in its values."]}, "run_times": {"this_property": ["r²SCAN+U finite-difference Γ-point phonons with their ground state (20 atoms, 60 k-points, spin-polarised): 7.0 min on 16 vCPUs (Intel Xeon).", "r²SCAN+U single point with Berry-phase polarisation, 31 runs (20 atoms, 96 k-points, spin-polarised): 17 to 69 s each on 16 vCPUs, summing to 21 min.", "HSE06 single point (20 atoms, 16 k-points, spin-polarised): 15 s on 16 vCPUs (AMD EPYC).", "HSE06 DFPT permittivity and Born charges with their ground state (20 atoms, 16 k-points, further k-points of its own for the field's response, spin-polarised): 6.6 min on 32 vCPUs (Intel Xeon).", "PBEsol+U single point (20 atoms, 36 k-points, spin-polarised): 16 s on 4 vCPUs (AMD EPYC).", "PBEsol+U single point (20 atoms, 140 k-points, spin-polarised): 20 s on 16 vCPUs (AMD EPYC).", "PBEsol+U relaxation (20 atoms, 36 k-points, spin-polarised, 5 steps): 11 s on 16 vCPUs (AMD EPYC).", "PBEsol+U single point with band energies, 2 runs (20 atoms, 140 k-points, spin-polarised): 22 s (bands at 29 k-points) and 29 s (bands at 129 k-points) on 16 vCPUs (AMD EPYC).", "PBEsol+U DFPT Γ-point phonons, permittivity and Born charges with their ground state (20 atoms, 60 k-points, further k-points of its own for the field's response, spin-polarised): 3.5 min on 16 vCPUs (Intel Xeon).", "Together these used 12 vCPU-hours."]}}